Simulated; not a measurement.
{"formula": "CsBiMgSe3", "space_group": "P2_1/m", "property": "effective masses", "method": {"name": "r²SCAN+rVV10 without spin–orbit coupling or phonons, as the bare bands' conductivity masses, averaged over each edge's carriers at 300 K", "program": "The DFT code and BoltzTraP2 26.3.1", "known_error": "Without spin–orbit coupling, masses in compounds of Tl, Pb, Bi, Po or At can be far off, and in our tests on two lead chalcogenides were about four times the measured ones or more."}, "notes": ["A carrier's mass is the harmonic mean over directions.", "The distance to the next band is the least at one k-point, among the states within 0.1 eV of the edge.", "Spin–orbit coupling on its heavy atoms can change the masses markedly.", "Coordinates of k are in the reciprocal axes of the conventional cell.", "The remaining notes are on the crystal's structure and ground state.", "Without spin–orbit coupling, the gap in r²SCAN+rVV10 of a compound of Pb, Bi or Po can be far wider than the real one, as it is in PbTe and Bi₂Te₃.", "With spin–orbit coupling a gap in r²SCAN+rVV10 is usually too narrow, so it needn't be nearer the real one than the gap without."], "values": {"electron_mass_mₑ": 0.43, "electron_masses_by_direction_mₑ": {"along b": 0.18, "at 6° from the normal to the bc plane": 0.92, "at 6° from c": 3.3}, "electron_density_of_states_mass_mₑ": 0.74, "effective_density_of_conduction_states_at_300_K_per_cm3": 1.6e+19, "conduction_bottom_at": "zone-boundary point k = (0.5, 0, −0.5)", "distance_to_the_next_conduction_band_eV": 0.55, "hole_mass_mₑ": 1.1, "hole_masses_by_direction_mₑ": {"along b": 0.48, "at 9° from a": 1.7, "at 9° from the normal to the ab plane": 9.9}, "hole_density_of_states_mass_mₑ": 2.7, "effective_density_of_valence_states_at_300_K_per_cm3": 1.1e+20, "valence_top_at": "near k = (0, 0.2, 0.5)", "distance_to_the_next_valence_band_eV": 0.05}, "structure": {"cell": {"a": 9.702, "b": 4.304, "c": 10.251, "beta": 109.24}, "sites": [["Cs", "2e", 0.2091, 0.25, 0.2423], ["Bi", "2e", 0.6663, 0.25, 0.1252], ["Mg", "2e", 0.0891, 0.25, 0.6124], ["Se", "2e", 0.1247, 0.25, 0.8707], ["Se", "2e", 0.5339, 0.25, 0.8423], ["Se", "2e", 0.8117, 0.25, 0.4643]], "relaxed_in": "r²SCAN+rVV10", "starting_structure": "a calculated one from the Alexandria database"}, "ground_state": {"method": "r²SCAN+rVV10", "program": "dft", "energy_above_hull_meV_per_atom": 24, "magnetic_order": "none"}, "run_times": {"this_property": ["r²SCAN+rVV10 single point with band energies, 6 runs (12 atoms, 24 k-points): from 13 s (bands at 42 k-points) to 54 s (bands at 320 k-points) on 16 vCPUs, summing to 2.8 min.", "r²SCAN+rVV10 single point with band energies (12 atoms, 24 k-points, bands at 1 k-point): 14 s on 4 vCPUs (Intel Xeon).", "BoltzTraP2, band interpolation and Boltzmann transport (12 atoms, 3 bands, 800 irreducible k-points): 17 s on 4 vCPUs (AMD EPYC).", "Together these used 47 vCPU-minutes."]}}